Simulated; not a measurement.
{"conductor": "Zr (hcp)", "boundary": "(31-43) twin boundary", "disorientation_deg": 56, "series": ["The resistance of grain boundaries in Zr (hcp): twins by 180° about the boundary's normal", "The resistance of the (31-43) twin boundary in hcp conductors"], "method": "Landauer transmission at zero bias between two semi-infinite perfect crystals, from plane-wave PAW DFT in our DFT code, in r²SCAN, PBEsol and LAK (the meta-GGA of Lebeda, Aschebrock and Kümmel), all on one structure. The junction's potential comes from a slab of 152 atoms, with about 15 Å or more of each crystal, k-points that span 38 Å or more, a Gaussian smearing of 0.1 eV and no search for lower electronic states. Each crystal's potential comes from a bulk run of its own. The plane waves fade out smoothly around 300 eV in r²SCAN, 300 eV in PBEsol and 570 eV in LAK. The conductance per area, G, is averaged over the electrons' energies at 300 K, with the atoms at rest, and is summed over 585 inequivalent k-points in r²SCAN, which the program refined. With G₁ and G₂ the perfect crystals' ballistic conductances, the specific resistance is 1/G − (1/G₁ + 1/G₂)/2, a formula that takes the arriving electrons' directions to be randomised. 1 fΩ m² is 10⁻¹⁵ Ω m². In r²SCAN, PBEsol and LAK we left out the program's second self-consistent run, at 300 K and on refined k-points.", "structure_found_by": "The clean boundary is flat, ordered and at 0 K. 1,464 trials on interatomic potentials, ranked by the learned potential PET-MAD, proposed its forms. r²SCAN relaxed the best in a periodic bicrystal, whose boundaries are about 13 Å apart, and this is the lowest that ended soundly, or the simplest that ties with it. It was then set between two perfect crystals at r²SCAN's lattice, which were held at the offset of that bicrystal's grains, and r²SCAN relaxed the 24 Å between them again, in a slab with about 7 Å or more of each.", "tests": "On 15 ordered grain boundaries in 11 conductors, 25 Å of each crystal in the slab changed the resistance by at most 0.5%. Relaxing a region about 10 Å thicker around each of those boundaries changed its resistance by at most 2%. As a second code, SIESTA with TBtrans repeated 200 of our smaller ordered boundaries in PBEsol, on the same structures and by the same formula. Of those, 95 had a guest, and 183 were drawn at random. It gave no result on 2 more. Our DFT code's whole resistance differed from SIESTA's by a median 1.3%, and by at most 20%.", "lab_check": "This method missed its lab check. As a share of what measured polycrystals show for each boundary crossed, which is itself uncertain by up to twofold, the median resistance of clean coincidence boundaries was about 90% in Al, 20% in Cu and 20% in Ni. Against less certain measurements it was about 50% in Au and 80% in Mo. Aluminium's coherent twin resisted 9 times as much as in its one measurement, in each of two programs. Earlier studies by this method missed too, as real boundaries in bulk metals resisted more than the calculated ones.", "doubts": ["Some of these results are doubtful; see the notes after them."], "results": {"r²SCAN": {"specific_resistance_fOhm_m2": 3.36, "conductance_per_fOhm_m2": 0.187, "perfect_crystal's_ballistic_conductance_per_fOhm_m2": 0.503, "percent_of_channels_reflected": 62.8, "program's_estimate_of_the_k_sum's_error_in_the_conductance_percent": 0.8}, "PBEsol": {"specific_resistance_fOhm_m2": 3.04, "conductance_per_fOhm_m2": 0.2037, "perfect_crystal's_ballistic_conductance_per_fOhm_m2": 0.536, "percent_of_channels_reflected": 62.0, "program's_estimate_of_the_k_sum's_error_in_the_conductance_percent": 0.7}, "LAK": {"specific_resistance_fOhm_m2": 3.68, "conductance_per_fOhm_m2": 0.1742, "perfect_crystal's_ballistic_conductance_per_fOhm_m2": 0.486, "percent_of_channels_reflected": 64.2, "program's_estimate_of_the_k_sum's_error_in_the_conductance_percent": 0.7}}, "range_across_methods_as_percent_of_their_mean": 19.1, "resistivity_that_one_such_boundary_across_a_line_every_10_nm_would_add_uOhm_cm": {"r²SCAN": 33.6, "PBEsol": 30.4, "LAK": 36.8}, "copper_calculated_likewise": {"boundary": "Σ5 (210)[001] symmetric tilt boundary", "specific_resistance_fOhm_m2": {"r²SCAN": 0.142, "PBEsol": 0.14, "LAK": 0.146}, "this_boundary's_over_that": {"r²SCAN": 24, "PBEsol": 22, "LAK": 25}}, "the_boundary": {"about": "In r²SCAN, for the clean boundary in the periodic bicrystal. A bond joins atoms within 3.9 Å. An atom is disturbed if its neighbours lie, as a root mean square, over a tenth of the shortest bond from their places in either grain. The grains are distorted even in their middles, so the bicrystal's two boundaries interact. ", "lattice_constants_A": [3.245, 3.245, 5.154], "energy_J_m2": 0.618, "excess_volume_A3_per_A2": 0.07, "repeat's_area_A2": 66.2, "the_boundary's_plane_is": "a glide plane", "disturbed_atoms_per_nm2": 30.2, "net_bonds_missing_per_nm2": -1.5, "shortest_distances_A": {"bicrystal": {"Zr–Zr": 2.84}, "bulk": {"Zr–Zr": 3.19}}}, "its_electrons": {"method": "r²SCAN", "percent_reflected_at_0.15_eV_below_the_Fermi_level_at_it_and_0.15_eV_above": [60, 63, 62]}, "structure": {"repeat_in_the_plane_A": [[6.0905, 0.0, 0.0], [1.768, 10.8726, 0.0]], "lower_crystal": {"fills_the_heights_below_A": 0.747, "vectors_A": [[6.0905, 0.0, 0.0], [1.768, 10.8726, 0.0], [-0.8645, 3.0462, 0.7098]], "atoms_A": [["Zr", 1.326, 8.518, 6.721], ["Zr", 4.371, 7.791, 6.129]]}, "atoms_between_A": [["Zr", 5.681, 5.893, 1.032], ["Zr", 1.77, 8.217, 1.154], ["Zr", 4.81, 8.942, 1.758], ["Zr", 5.232, 0.382, 1.864], ["Zr", 2.186, 1.112, 2.451], ["Zr", 4.368, 3.427, 2.588], ["Zr", 1.317, 4.16, 3.178], ["Zr", 3.512, 6.472, 3.273], ["Zr", 6.556, 7.197, 3.881], ["Zr", 2.629, 9.529, 4.024], ["Zr", 5.667, 10.274, 4.572], ["Zr", 6.117, 1.685, 4.704], ["Zr", 3.064, 2.41, 5.33], ["Zr", 5.217, 4.73, 5.444], ["Zr", 2.185, 5.491, 5.973], ["Zr", 4.377, 7.831, 6.092], ["Zr", 7.391, 8.542, 6.769], ["Zr", 3.507, 10.8, 6.893], ["Zr", 4.801, 0.659, 7.403], ["Zr", 0.879, 3.033, 7.504], ["Zr", 6.058, 6.05, 8.184], ["Zr", 3.886, 3.736, 8.247], ["Zr", 2.994, 6.75, 8.708], ["Zr", 5.17, 9.069, 9.081], ["Zr", 2.723, 1.201, 9.595], ["Zr", 2.133, 9.851, 9.664], ["Zr", 5.812, 1.977, 10.209], ["Zr", 1.417, 4.418, 10.556], ["Zr", 4.476, 5.371, 10.799], ["Zr", 7.065, 7.273, 11.007], ["Zr", 3.414, 2.911, 12.087], ["Zr", 4.512, -0.025, 12.1], ["Zr", 4.086, 8.316, 12.131], ["Zr", 1.499, 0.473, 12.282], ["Zr", 5.428, 5.91, 13.418], ["Zr", 6.247, 2.88, 13.57], ["Zr", 2.35, 5.411, 13.6], ["Zr", 7.343, 8.347, 13.614], ["Zr", 3.136, 1.837, 14.694], ["Zr", 0.547, -0.065, 14.901], ["Zr", 5.346, 9.854, 15.145], ["Zr", 3.651, 7.413, 15.492], ["Zr", 4.295, 4.414, 16.037], ["Zr", 6.653, 6.637, 16.105], ["Zr", 1.241, 3.633, 16.62], ["Zr", 5.155, 1.314, 16.993], ["Zr", 1.725, 9.172, 17.453], ["Zr", 2.129, 0.614, 17.516], ["Zr", 4.809, 8.469, 18.197], ["Zr", 2.64, 6.095, 18.298], ["Zr", 5.668, 5.364, 18.808], ["Zr", 3.461, 3.106, 18.932], ["Zr", 0.448, 2.395, 19.608], ["Zr", 4.346, 0.055, 19.727], ["Zr", 3.056, 10.166, 20.257], ["Zr", 6.993, 7.846, 20.37], ["Zr", 3.956, 7.121, 20.997], ["Zr", 1.738, 4.838, 21.128], ["Zr", 4.79, 4.092, 21.677], ["Zr", 2.627, 1.761, 21.819], ["Zr", 5.673, 1.036, 22.427], ["Zr", 5.247, 9.596, 22.523], ["Zr", 2.206, 8.863, 23.112], ["Zr", 6.116, 6.549, 23.25], ["Zr", 3.071, 5.818, 23.837], ["Zr", 0.881, 3.505, 23.943], ["Zr", 3.931, 2.781, 24.547], ["Zr", 1.752, 0.457, 24.668]], "upper_crystal": {"fills_the_heights_above_A": 24.954, "vectors_A": [[-6.0905, 0.0, 0.0], [-1.768, -10.8726, 0.0], [0.8645, -3.0462, 0.7098]], "atoms_A": [["Zr", 6.533, 2.355, 19.571], ["Zr", 3.487, 3.081, 18.98]]}}, "notes_on_the_results": {"doubts": ["The bicrystal in which it was searched was distorted even in its grains' middles, so thicker grains may have another form."]}, "run_times": ["r²SCAN relaxation between two leads, in our DFT code (108 atoms): 244 s on 32 vCPUs (Intel Xeon).", "r²SCAN transmission in our DFT code (152 atoms): 178 s on one H100.", "PBEsol transmission in our DFT code (152 atoms): 166 s on one H100.", "LAK transmission in our DFT code (152 atoms): 280 s on one H100."]}